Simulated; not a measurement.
{"formula": "Ba2YTaO6", "space_group": "I4/m", "property": "point defect", "of": {"defect": "Ba on Y's site"}, "method": {"name": "r²SCAN supercell at one k-point, searched from several starting structures in PBEsol, relaxed in VASP, given its energies by single points in our DFT code, corrected for its size, and set against HSE06's band edges", "program": "VASP 6.6.1 for the supercells' structures, with our DFT code for their energies, our DFT code for the band edges and the permittivity, and pydefect 0.10.1 for the correction", "known_error": "This sort of defect wasn't checked systematically, but donors' levels deeper than 0.1 eV were 0.4 eV from measured ones on average, and anion vacancies' 0.6 eV, and localised holes were up to 0.8 eV too deep; formation energies were 0.5 eV off for Schottky and Frenkel pairs, nearly all in halides, and a like calculation of neutral oxygen vacancies was 0.8 eV off. All those tests but the oxygen vacancies' had VASP's energies for the supercells, and not our DFT code's. The cells weren't relaxed again in our DFT code, which would usually change the energies only slightly. A capture's relaxation and emission peak are more sensitive to that."}, "notes": ["Charges from +3 to −1 were calculated, in a supercell of 60 atoms whose images lie 10.3 Å apart. There, at one mean-value k-point, away from Γ, VASP relaxed 16 defect structures with PBEsol, and then, with r²SCAN, the best at each charge that the defect held. A relaxation stops, often at its first step in the second functional, once it is predicted to gain under 4 meV more in the first or 8 meV in the second, and that gain is counted. One that runs out of steps may have up to 50 meV left. The size correction (after Kumagai and Oba) uses a static permittivity of 34 to 36 by axis.", "The remaining notes are on the crystal's structure and ground state.", "In a wide-gap oxide of Ti, V, Nb, Ta, Mo or W, the gap in r²SCAN is typically 0 to 15% below the measured edge of absorption, by our tests."], "caution": "Some of these results are doubtful; see the notes after them.", "structure": {"cell": {"a": 5.965, "c": 8.48}, "sites": [["Ba", "4d", 0, 0.5, 0.25], ["Y", "2a", 0, 0, 0], ["Ta", "2b", 0, 0, 0.5], ["O", "4e", 0, 0, 0.2645], ["O", "8h", 0.2394, 0.29, 0]], "relaxed_in": "r²SCAN", "starting_structure": "a calculated one from the Materials Project"}, "values": {"host_band_gap_eV": 5.06, "stable_charges": null, "transition_levels": [{"charges": "+2/+1", "above_valence_band_eV": null, "below_conduction_band_eV": null}, {"charges": "+1/0", "above_valence_band_eV": null, "below_conduction_band_eV": null}, {"charges": "0/-1", "above_valence_band_eV": null, "below_conduction_band_eV": null}], "formation_energy_with_fermi_level_at_valence_band_top_eV": {"+2": null, "+1": null, "0": 2.09, "-1": 3.2}, "formation_energy_with_fermi_level_in_mid_gap_eV": 0.67, "growth_for_these_energies": {"favours_the_defect": "most", "chemical_potentials_from_elements_at_0_K_eV": {"Ba": -4.42, "Y": -8.88}, "in_equilibrium_with": ["O₂ gas at 1000 K and 1 bar", "solid Ba₄Ta₂O₉ from the Materials Project", "solid BaO from the Materials Project"]}, "opposite_growth": {"chemical_potentials_from_elements_at_0_K_eV": {"Ba": -1.9, "Y": -2.58}, "in_equilibrium_with": ["elemental Ta", "solid Y₂O₃ from the Materials Project", "solid Y₃TaO₇ from the Materials Project"], "adds_to_formation_energy_eV": 3.78}, "unpaired_electrons": {"+2": 1, "+1": null, "0": 1, "-1": 0}, "capture_of_a_carrier": {"charge_before": 0, "captures": "electron", "zero_phonon_line_eV": 3.95, "relaxation_energy_eV": 1.6, "mean_phonon_energy_meV": 53, "huang_rhys_factor": null, "classical_barrier_to_nonradiative_capture_eV": 0.86, "emission_peak_if_radiative_eV": 2.35, "emission_width_at_300_K_eV": 0.78}}, "ground_state": {"method": "r²SCAN", "program": "our DFT code", "energy_above_hull_meV_per_atom": 0, "magnetic_order": "none"}, "notes_on_the_results": {"notes": ["Aligned by the mean electrostatic potential, HSE06's valence-band top lies 0.73 eV below r²SCAN's, and its conduction-band bottom 0.28 eV above r²SCAN's, whose gap is 4.05 eV with the supercell's settings. These values leave out spin–orbit coupling, which narrows the ground state's gap by 0.07 eV. Unless it is said below, a deep level stays put while those edges move, so its depth changes by that edge's shift.", "The formation energies and levels are from single points in our DFT code with r²SCAN, at the same k-point, on the structures that VASP relaxed: the perfect cell's and the defect's at charges of +2, +1, 0 and −1, and also as the trapped hole distorts it. The elements' energies are our DFT code's too, as the chemical potentials are. The structures, the spins, the orbitals that decide which states count and the relaxation that follows a capture are VASP's. So are r²SCAN's own gap and band edges above, and the energy by which the perfect crystal traps a carrier, which therefore compares only roughly with the energies here.", "At the level (0/−1) the hole is localised on a pair of O that were 2.69 Å apart. Its energy is taken from the orbital that it empties, in the distorted cell with that orbital filled, since r²SCAN would spread it out, and moves with the valence-band top from r²SCAN to HSE06.", "At a charge of −1, it has 6 O at 2.42 to 2.47 Å, where Y had 6 O at 2.24 Å. At a charge of +2, with one unpaired electron and 61% of the atoms' spin on two O, it has 6 O at 2.39 to 2.82 Å, where Y had 6 O at 2.24 Å, and lies 0.6 Å off the site, and one O atom has moved 2.2 Å off its site, and two O have formed a bond of 1.39 Å. At a charge of 0 the defect has the localised hole. It is shared by two O, which close from 2.69 to 2.21 Å and hold 48% and 37% of its orbital.", "At a charge of 0 the defect can capture an electron from the conduction-band bottom, which frees 3.95 eV. The atoms then move, by 8.2 amu^½ Å in mass-weighted distance, and give 1.60 eV to phonons, so the emission peaks at 2.35 eV. Of that relaxation, 0.41 eV is the correction for the cell's size, mostly for the ions' polarisation beyond it. The motion and its forces are only those within the cell. By the forces that set off that motion, the phonons' mean energy is 53 meV, and so the Huang–Rhys factor is 30. That makes the band 0.69 eV wide at half its height in the cold, and 0.78 eV at 300 K. The two states' parabolas cross 0.86 eV up, which is the classical barrier to capture without light. Any error in HSE06's gap passes into these energies. Stiff modes rule the phonons' mean energy, and far softer ones the atoms' motion, so that Huang–Rhys factor can't be trusted. In our tests in GaN, this method's emission peaks were 0.15 to 0.9 eV too low.", "At a charge of −1 at least one starting structure didn't settle, or rearranged the whole cell, and is left out.", "The closed shell at a charge of +1 came out unstable beside a stable open one, from whose structure it wasn't started. So a lower form or spin of it may have been missed, and its energy and levels aren't settled. By this method a hole also traps itself in the perfect crystal, by 0.49 eV, so no more than the rest of its depth binds it to the defect.", "O₂ is taken as no richer than at 1000 K and 1 bar, and all else is at 0 K. With the Fermi level less than 1.86 eV below the conduction-band bottom its energy is below zero, so it would form until it had pushed the Fermi level back.", "The energy at a charge of +2 and the levels beside it aren't settled, since they turn on whether one of its orbitals shifts with a band edge from r²SCAN to HSE06. Its structure at a charge of +1 isn't described here, and may differ by bonds that are broken or made. Only the nearest neighbours are listed, so longer bonds may be left out. In such a compound of Ta, HSE06's gap may be too wide as well as too narrow, and the levels' depths err with it. The edges' error also passes into the formation energies of charged states, and of those with a shallow or localised carrier.", "With two or more holes, this defect may have a lower structure than the search found, since two O atoms can then bond, and not every pair was tried. So the values that this is likeliest to change aren't given, and the others are for the structures that were found."]}, "run_times": {"this_property": ["Our DFT code, HSE06 single point with band energies (10 atoms, 4×4×4 k-mesh, bands at 2 k-points): 33 s on 16 vCPUs (Intel Xeon).", "Our DFT code, r²SCAN single point with band energies (10 atoms, 5×5×5 k-mesh, bands at 4 k-points): 14 s on 4 vCPUs (Intel Xeon).", "Our DFT code, r²SCAN DFPT Γ-point phonons, permittivity and Born charges with their ground state (10 atoms, 4×4×4 k-mesh, further k-points of its own for the field's response): 20 s on 16 vCPUs (AMD EPYC).", "pydefect, finite-size charge corrections, 24 runs: 2 to 4 s each on 4 vCPUs (AMD EPYC), summing to 64 s.", "Our DFT code, r²SCAN single point, 6 runs (60 atoms, 1 k-point): from 21 s (charged cell) to 75 s (spin-polarised) on 4 vCPUs (Intel Xeon), summing to 4.5 min.", "Our DFT code, r²SCAN single point with band energies (10 atoms, 5×5×5 k-mesh, bands at 16 k-points): 16 s on 4 vCPUs (Intel Xeon).", "Its runs, timed or not, include those on the perfect crystal, and any on an element, but not those behind its hull of competing phases."]}}